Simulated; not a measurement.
{"formula": "InGeTe3", "space_group": "P2_1/m", "property": "plasma frequency and Fermi velocity", "method": {"name": "r²SCAN+rVV10", "program": "The DFT code and BoltzTraP2 26.3.1", "known_error": "In our tests on 28 metals, its plasma frequencies missed the measured ones by 13% in the median and were mostly too high, most of all in the magnets Fe and FeSn, at 1.7 and 2.6 times the measured."}, "notes": ["BoltzTraP2 interpolated the bands from 488 irreducible k-points. The sums over the Fermi surface are at 300 K, without spin–orbit coupling. The plasma frequency is Drude's, unscreened. All electrons are taken to have one mean free path λ, which isn't calculated. Correlations that make electrons heavier are left out."], "values": {"plasma_frequency_eV": 2.25, "rms_fermi_velocity_1e5_m_per_s": 4.53, "resistivity_times_mean_free_path_1e-16_ohm_m2": 50.4, "lowest_plasma_frequency_eV": 1.53, "highest_plasma_frequency_eV": 2.92, "resistivity_times_mean_free_path_along_best_axis_1e-16_ohm_m2": 37.6, "resistivity_times_mean_free_path_along_worst_axis_1e-16_ohm_m2": 82.5}, "structure": {"cell": {"a": 5.653, "b": 4.275, "c": 12.799, "beta": 93.37}, "sites": [["In", "2e", 0.0258, 0.25, 0.3803], ["Ge", "2e", 0.7533, 0.25, 0.9431], ["Te", "2e", 0.2368, 0.25, 0.907], ["Te", "2e", 0.2875, 0.25, 0.5827], ["Te", "2e", 0.3155, 0.25, 0.2147]], "relaxed_in": "r²SCAN+rVV10", "starting_structure": "a calculated one from the Alexandria database"}, "ground_state": {"method": "r²SCAN+rVV10", "program": "dft", "energy_above_hull_meV_per_atom": 109, "magnetic_order": "none"}, "notes_on_the_results": {"notes": ["The plasma frequency is 2.92 eV at 4° from the normal to the bc plane, 2.06 along b and 1.53 at 4° from c, with a root mean square of 2.25. On their own k-mesh, these sums have 0.29 states per eV and atom at the Fermi level.", "The resistivity times λ is 37.6 × 10⁻¹⁶ Ω m² at 7° from the normal to the bc plane, 48.2 along b and 82.5 at 7° from c, with a harmonic mean of 50.4.", "The remaining notes are on the crystal's structure and ground state.", "The crystal lies 109 meV per atom above another structure of this formula, one built by analogy with a form of InSiTe₃, in space group P-31m."]}, "run_times": {"this_property": ["r²SCAN+rVV10 single point with band energies, 5 runs (10 atoms, 144 k-points): from 13 s (bands at 75 k-points) to 32 s (bands at 488 k-points) on 16 vCPUs (AMD EPYC), summing to 2.2 min.", "BoltzTraP2, band interpolation and Boltzmann transport, 3 runs (10 atoms): from 3 s (3 bands, 75 irreducible k-points) to 7 s (4 bands, 202 irreducible k-points) on 4 vCPUs (Intel Xeon), summing to 14 s.", "Together these used 36 vCPU-minutes."]}}